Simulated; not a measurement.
{"formula": "TiVO4", "space_group": "C2/m", "property": "band gap", "method": {"name": "HSE06, without phonons or spin–orbit coupling", "program": "dft", "known_error": "In our tests on seven magnetic oxides of Ti or V, HSE06's gap was 0.9 to 2.2 eV wider than the measured one."}, "notes": ["The least direct gap is taken within one spin.", "HSE06's band edges were sought on its k-mesh, at points where the ground state's bands lie at or near their edges, and where its own levels pointed to a narrower gap. So a place that symmetry doesn't fix is usually taken from those bands, and is only rough.", "Excitations within a partly filled d shell can absorb light far below this gap.", "Coordinates of k are in the reciprocal axes of the conventional cell.", "The remaining notes are on the crystal's structure and ground state.", "r²SCAN+U can choose the wrong magnetic order, or give one to a crystal that really has none.", "A U can give moments to a compound with one d electron that really has none, as it does the metal SrVO₃, and VO₂, whose ions really pair."], "caution": "The crystal's structure or ground state is in some doubt; see the notes after the results.", "values": {"band_gap_eV": 2.7, "gap_type": "indirect", "valence_top_at": "near k = (0.02, 0.46, 0.46)", "conduction_bottom_at": "near k = (1, 0.33, 0)", "least_direct_gap_eV": 2.78, "least_direct_gap_at": "near k = (0.11, 0.44, 0.11)", "sizes_of_the_largest_moments_within_atomic_spheres_μB": {"V": 0.72}}, "structure": {"cell": {"a": 12.203, "b": 3.741, "c": 6.449, "beta": 106.91}, "sites": [["Ti", "4i", 0.1006, 0, 0.197], ["V", "4i", 0.1982, 0, 0.7809], ["O", "4i", 0.0576, 0, 0.8724], ["O", "4i", 0.1338, 0, 0.5147], ["O", "4i", 0.2614, 0, 0.1455], ["O", "4i", 0.3594, 0, 0.7855]], "relaxed_in": "r²SCAN+U (U = 1.4 eV on Ti and 1 eV on V)", "starting_structure": "a calculated one from the Alexandria database"}, "ground_state": {"method": "r²SCAN+U", "program": "dft", "energy_above_hull_meV_per_atom": 2, "band_gap_eV": 1.24, "magnetic_order": "ferromagnetic", "kind_of_order_is_decided_in_this_method": false}, "notes_on_the_results": {"notes": ["Both edges belong to the majority spin.", "The remaining notes are on the crystal's structure and ground state.", "The magnetic order is undecided, since the lowest states are too close to rank with confidence."]}, "run_times": {"this_property": ["HSE06 single point with band energies (12 atoms, 72 k-points, bands at 5 k-points, spin-polarised): 2.8 min on 16 vCPUs (AMD EPYC)."]}}